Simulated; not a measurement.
{"formula": "TlDyTe2", "space_group": "R-3m", "property": "surface energy and band edges", "of": {"face": "(0 0 0 1)", "termination": "half a plane of Tl, with Te at 2.30 Å beneath it as cut"}, "method": {"name": "r²SCAN+rVV10 on a slab, with HSE06 for the band edges that are marked so", "program": "our DFT code", "known_error": "In our tests on ten faces, ionisation energies were on average 0.4 eV off in HSE06 and 0.8 in r²SCAN, and up to 1.1 and 1.7 too low (MgO), and seven faces' affinities 0.3 and 0.4 eV off on average, and up to 0.9 and 1.2; the surface energy is untested."}, "notes": ["The cut leaves half of one plane on each side, and a face that ends in a whole plane can have very different values.", "The cut breaks 17.9 Tl–Te (3.43 Å) bonds per nm², for the two new faces together.", "The band edges leave out the 4f levels of Dy, which may really lie in the gap and set the ionisation energy or the affinity.", "The slab is bare and stoichiometric. A learned potential (PET-OMat) chose its cut and starting positions, from which r²SCAN+rVV10 relaxed it, with its middle held. A reconstruction may have been missed.", "The remaining notes are on the crystal's structure and ground state.", "Dy is calculated as trivalent, with its 4f electrons held in the core, so their moment and levels are left out. Its PAW file is pslibrary's, regenerated with an added f projector that was set by agreement with VASP.", "Without spin–orbit coupling, a narrow gap in r²SCAN+rVV10 of a compound of Sb, Te, Hg or Tl can be too wide as well as too narrow.", "With spin–orbit coupling a gap in r²SCAN+rVV10 is usually too narrow, so it needn't be nearer the real one than the gap without.", "The ground state's values with spin–orbit coupling are our DFT code's without it, plus the changes that VASP finds in r²SCAN, since our DFT code can't add it with our PAW files that hold 4f electrons in the core."], "caution": "The crystal's structure or ground state is in some doubt; see the notes after the results.", "structure": {"cell": {"a": 4.399, "c": 24.271}, "sites": [["Tl", "3a", 0, 0, 0], ["Dy", "3b", 0, 0, 0.5], ["Te", "6c", 0, 0, 0.2384]], "relaxed_in": "r²SCAN+rVV10", "starting_structure": "a calculated one from the Materials Project", "slab": {"atoms": 24, "thickness_A": 24.3, "surface_cell": {"a": 4.4, "b": 7.62, "gamma": 90.0}}}, "values": {"surface_energy_J_per_m2": 0.33, "ionisation_energy_eV": 3.33, "electron_affinity_eV": 2.6, "ionisation_energy_hse06_eV": 3.32, "electron_affinity_hse06_eV": 2.37, "gap_at_face_eV": 0.73, "tensile_surface_stress_averaged_over_directions_N_per_m": 0.2, "outer_atoms_move_out_from_slab_middle_A": {"Tl": -0.38}}, "ground_state": {"method": "r²SCAN+rVV10", "program": "our DFT code", "energy_above_hull_meV_per_atom": 0, "magnetic_order_without_4f_moments": "none"}, "notes_on_the_results": {"notes": ["The values leave out spin–orbit coupling, which takes the crystal's gap from 0.73 to 0.61 eV, and can move both band edges.", "The remaining notes are on the crystal's structure and ground state.", "The ground state's band edges weren't searched for again with spin–orbit coupling, so its gap with that may be too wide."]}, "run_times": {"this_property": ["The learned potential PET-OMat, first guess at the structure, which DFT may not use (4 atoms): 8 s on 4 vCPUs (AMD EPYC).", "The learned potential PET-OMat, screening and relaxations of candidate slabs, 3 runs (at most 128 atoms): from 19 s (1 face) to 1.7 min (13 faces) on 16 vCPUs, summing to 2.3 min.", "Our DFT code, r²SCAN+rVV10 relaxation in a fixed cell, 6 runs (18 k-points, cell with vacuum): from 20 s (24 atoms, 4 steps) to 64 s (28 atoms, 5 steps) on 16 vCPUs, summing to 3.0 min.", "Our DFT code, r²SCAN+rVV10 single point, 6 runs (cell with vacuum): from 13 s (16 atoms, 28 k-points) to 22 s (24 atoms, 28 k-points) on 16 vCPUs, summing to 1.7 min.", "Our DFT code, r²SCAN+rVV10 single point, 6 runs: from 13 s (4 atoms, 231 k-points) to 35 s (20 atoms, 8 k-points, cell with vacuum) on 4 vCPUs (Intel Xeon), summing to 2.5 min.", "Our DFT code, r²SCAN+rVV10 single point with band energies, 3 runs (cell with vacuum): from 29 s (24 atoms, 28 k-points, bands at 26 k-points) to 39 s (28 atoms, 21 k-points, bands at 21 k-points) on 16 vCPUs (AMD EPYC), summing to 1.8 min.", "Our DFT code, r²SCAN+rVV10 single point with band energies, 2 runs (4 atoms, bands at 1 k-point): 6 s (108 k-points) and 8 s (196 k-points) on 4 vCPUs (Intel Xeon).", "Our DFT code, HSE06 single point with band energies (4 atoms, 108 k-points, bands at 2 k-points): 35 s on 16 vCPUs (Intel Xeon).", "Our DFT code, HSE06 single point, 3 runs (cell with vacuum): from 6.9 min (16 atoms, 12 k-points) to 21 min (20 atoms, 8 k-points) on 16 vCPUs (AMD EPYC), summing to 39 min.", "Together these used 13 vCPU-hours.", "These runs were for 3 cuts of its faces together."]}}